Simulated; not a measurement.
{"formula": "HfS2", "space_group": "P6_3/mmc", "property": "point defect", "of": {"defect": "Al on Hf's site"}, "method": {"name": "r²SCAN+rVV10 supercell at one k-point, searched from several starting structures in PBEsol, corrected for its size, and set against HSE06's band edges", "program": "VASP 6.6.1, with our DFT code for the band edges and the permittivity, and pydefect 0.10.1 for the correction", "known_error": "Twenty-four acceptors' levels were 0.26 eV from measured ones on average, and mostly too deep, and localised holes were up to 0.8 eV too deep; formation energies were 0.5 eV off for Schottky and Frenkel pairs, nearly all in halides, and a like calculation of neutral oxygen vacancies was 0.8 eV off."}, "notes": ["Charges from +1 to −1 were calculated, in a supercell of 54 atoms whose images lie 10.9 Å apart. There, at one mean-value k-point, away from Γ, VASP relaxed nine defect structures with PBEsol, and then, with r²SCAN+rVV10, the best at each charge that the defect held. A relaxation stops, often at its first step in the second functional, once it is predicted to gain under 4 meV more in the first or 8 meV in the second, and that gain is counted. One that runs out of steps may have up to 50 meV left. The size correction (after Kumagai and Oba) uses a static permittivity of 4 to 32 by axis.", "The remaining notes are on the crystal's structure and ground state.", "The gap in r²SCAN+rVV10 is typically 20 to 30% too narrow, by our tests."], "caution": "Some of these results are doubtful; see the notes after them.", "structure": {"cell": {"a": 3.63, "c": 12.9}, "sites": [["Hf", "2a", 0, 0, 0], ["S", "4f", "1/3", "2/3", 0.1114]], "relaxed_in": "r²SCAN+rVV10", "starting_structure": "a calculated one from the Alexandria database"}, "values": {"host_band_gap_eV": 1.88, "stable_charges": [1, 0, -1], "transition_levels": [{"charges": "+1/0", "above_valence_band_eV": null, "below_conduction_band_eV": null}, {"charges": "0/-1", "above_valence_band_eV": 0.41, "below_conduction_band_eV": 1.47, "kind": "hole localised at the defect"}], "formation_energy_with_fermi_level_at_valence_band_top_eV": {"+1": 1.49, "0": 1.58, "-1": 1.99}, "formation_energy_with_fermi_level_in_mid_gap_eV": 1.05, "growth_for_these_energies": {"favours_the_defect": "most", "chemical_potentials_from_elements_at_0_K_eV": {"Al": -2.8, "Hf": -4.88}, "in_equilibrium_with": ["solid HfS₃ from the Materials Project", "solid Al₂S₃ from the Materials Project"]}, "unpaired_electrons": {"+1": 0, "0": 1, "-1": 0}, "capture_of_a_carrier": {"charge_before": 0, "captures": "electron", "zero_phonon_line_eV": 1.47, "relaxation_energy_eV": 0.74, "mean_phonon_energy_meV": 28, "huang_rhys_factor": 26.5, "classical_barrier_to_nonradiative_capture_eV": 0.18, "emission_peak_if_radiative_eV": 0.74, "emission_width_at_300_K_eV": 0.48}}, "ground_state": {"method": "r²SCAN+rVV10", "program": "our DFT code", "energy_above_hull_meV_per_atom": 26, "magnetic_order": "none"}, "notes_on_the_results": {"notes": ["Aligned by the mean electrostatic potential, HSE06's valence-band top lies 0.31 eV below r²SCAN+rVV10's, and its conduction-band bottom 0.19 eV above r²SCAN+rVV10's, whose gap is 1.37 eV with the supercell's settings. These values leave out spin–orbit coupling, which narrows the ground state's gap by 0.03 eV. Unless it is said below, a deep level stays put while those edges move, so its depth changes by that edge's shift.", "The level (+1/0) isn't settled, since if the localised hole comes out too deep, it comes out too near the valence band. The crossing (+1/−1) doesn't depend on that, and lies 0.25 eV above the valence-band top. At the level (0/−1) the hole is localised on a pair of S that were 3.44 Å apart. Its energy is taken from the orbital that it empties, in the distorted cell with that orbital filled, since r²SCAN would spread it out, and moves with the valence-band top from r²SCAN to HSE06.", "At a charge of −1, it has 6 S at 2.46 Å, where Hf had 6 S at 2.54 Å. At a charge of +1, it has 6 S at 2.29 to 2.51 Å, where Hf had 6 S at 2.54 Å, and lies 0.4 Å off the site, and two S have formed a bond of 2.21 Å. At a charge of 0 the defect has the localised hole. It is shared by two S, which close from 3.44 to 3.06 Å and hold 36% and 32% of its orbital.", "At a charge of 0 the defect can capture an electron from the conduction-band bottom, which frees 1.47 eV. The atoms then move, by 4.4 amu^½ Å in mass-weighted distance, and give 0.74 eV to phonons, so the emission peaks at 0.74 eV. Of that relaxation, 0.22 eV is the correction for the cell's size, mostly for the ions' polarisation beyond it. The motion and its forces are only those within the cell. By the forces that set off that motion, the phonons' mean energy is 28 meV, and so the Huang–Rhys factor is 27. That makes the band 0.34 eV wide at half its height in the cold, and 0.48 eV at 300 K. The two states' parabolas cross 0.18 eV up, which is the classical barrier to capture without light. Any error in HSE06's gap passes into these energies. Stiff modes rule the phonons' mean energy, so the Huang–Rhys factor is a lower bound. In our tests in GaN, this method's emission peaks were 0.15 to 0.9 eV too low.", "These numbers aren't settled, and are only for information. Counted from the valence-band top, the runs put the level (+1/0) at 0.09 eV.", "The charge 0 is stable by only 0.16 eV, which is within this method's error, so it may not be stable at all. This Al has no valence electron left to give once the defect's charge is −1, so at +1 the further holes are on the host's atoms. Only the nearest neighbours are listed, so longer bonds may be left out.", "The remaining notes are on the crystal's structure and ground state.", "The crystal lies 26 meV per atom above another structure of this formula, in space group P-3m1."]}, "run_times": {"this_property": ["Our DFT code, r²SCAN single point, 2 runs (6 atoms): 3 s (98 k-points) and 3 s (300 k-points) on 4 vCPUs (AMD EPYC).", "Our DFT code, r²SCAN single point with band energies, 3 runs (6 atoms): from 4 s (98 k-points, bands at 35 k-points) to 8 s (192 k-points, bands at 4 k-points) on 4 vCPUs (AMD EPYC), summing to 17 s.", "Our DFT code, HSE06 single point with band energies (6 atoms, 192 k-points, bands at 1 k-point): 39 s on 16 vCPUs (AMD EPYC).", "Our DFT code, r²SCAN DFPT Γ-point phonons, permittivity and Born charges with their ground state (6 atoms, 192 k-points, 576-point k-mesh for the density and further k-points of its own for the field's response): 39 s on 16 vCPUs (AMD EPYC).", "pydefect, finite-size charge corrections, 12 runs: 2 to 3 s each on 4 vCPUs (Intel Xeon), summing to 25 s.", "Its runs, timed or not, include those on the perfect crystal, and any on an element, but not those behind its hull of competing phases."]}}